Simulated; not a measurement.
{"formula": "Ag2HgSiS4", "space_group": "Pmn2_1", "property": "point defect", "of": {"defect": "P on Si's site"}, "method": {"name": "r²SCAN supercell at one k-point, searched from several starting structures in PBEsol, corrected for its size, and set against HSE06's band edges", "program": "VASP 6.6.1, with our DFT code for the band edges and the permittivity, and pydefect 0.10.1 for the correction"}, "notes": ["Charges from +1 to −1 were calculated, in a supercell of 48 atoms whose images lie 9.7 Å apart. There, at one mean-value k-point, away from Γ, VASP relaxed eleven defect structures with PBEsol, and then, with r²SCAN, the best at each charge that the defect held. A relaxation stops, often at its first step in the second functional, once it is predicted to gain under 4 meV more in the first or 8 meV in the second, and that gain is counted. One that runs out of steps may have up to 50 meV left. The size correction (after Kumagai and Oba) uses a static permittivity of 9.7 to 16.7 by axis.", "Only the nearest neighbours are listed, so longer bonds may be left out.", "The remaining notes are on the crystal's structure and ground state.", "r²SCAN puts Cu's and Ag's filled d levels too high, so such a compound's gap is typically 0.6 to 1.1 eV too narrow, and can close."], "values": {"host_band_gap_eV": 1.65, "stable_charges": [1, 0], "transition_levels": [{"charges": "+1/0", "above_valence_band_eV": 1.64, "below_conduction_band_eV": 0.02, "kind": "shallow donor"}], "formation_energy_with_fermi_level_at_valence_band_top_eV": {"+1": -0.57, "0": 1.07, "-1": 2.79}, "formation_energy_with_fermi_level_in_mid_gap_eV": 0.26, "growth_for_these_energies": {"favours_the_defect": "most", "chemical_potentials_from_elements_at_0_K_eV": {"P": -0.12, "Si": -1.44}, "in_equilibrium_with": ["solid HgS from the Materials Project", "solid Ag₂PS₃ from the Materials Project"]}}, "structure": {"cell": {"a": 7.665, "b": 7.04, "c": 6.636}, "sites": [["Ag", "4b", 0.2412, 0.1707, 0], ["Hg", "2a", 0, 0.3673, 0.4858], ["Si", "2a", 0, 0.6756, 0.9825], ["S", "2a", 0, 0.3913, 0.8726], ["S", "2a", 0, 0.6852, 0.3037], ["S", "4b", 0.2252, 0.827, 0.8778]], "relaxed_in": "r²SCAN", "starting_structure": "a guess, made by putting other elements into another crystal's structure, and relaxing or resizing it with learned potentials"}, "ground_state": {"method": "r²SCAN", "program": "our DFT code", "energy_above_hull_meV_per_atom": 0, "magnetic_order": "none"}, "notes_on_the_results": {"notes": ["Aligned by the mean electrostatic potential, HSE06's valence-band top lies 0.50 eV below r²SCAN's, and its conduction-band bottom 0.23 eV above r²SCAN's, whose gap is 0.93 eV with the supercell's settings. These values leave out spin–orbit coupling, which hardly changes the ground state's gap. Unless it is said below, a deep level stays put while those edges move, so its depth changes by that edge's shift.", "The level (+1/0) is shallow: no deeper state of its electron was found by a search that began in PBEsol, and a hydrogen-like model with a calculated band mass of 0.22 free-electron masses binds it by roughly 0.018 eV. No negative state was found to be stable in the gap (though the crossing (+1/−1) lies only 0.02 eV inside the conduction band).", "At a charge of +1, it has 4 S at 2.05 to 2.09 Å, where Si had 4 S at 2.14 Å.", "At a charge of −1 it or the atoms near it can rearrange, but the best such structure that was found misses being stable by 0.07 eV where it comes nearest: it has 4 S at 2.17 to 2.52 Å, where Si had 4 S at 2.14 Å, and lies 0.3 Å off the site.", "With the Fermi level less than 0.57 eV above the valence-band top its energy is below zero, so it would form until it had pushed the Fermi level back."], "on_the_method": {"known_error": "Twenty donors' levels were 0.15 eV from measured ones on average, but the seven deeper than 0.1 eV were 0.4 off and the worst 1.4; formation energies were 0.5 eV off for Schottky and Frenkel pairs, nearly all in halides, and a like calculation of neutral oxygen vacancies was 0.8 eV off."}}, "run_times": {"this_property": ["Our DFT code, r²SCAN single point (16 atoms, 36 k-points): 14 s on 4 vCPUs (AMD EPYC).", "Our DFT code, HSE06 single point (16 atoms, 54 k-points): 2.8 min on 16 vCPUs (AMD EPYC).", "Our DFT code, r²SCAN single point with band energies (16 atoms, 54 k-points, bands at 4 k-points): 20 s on 4 vCPUs (AMD EPYC).", "Our DFT code, r²SCAN DFPT Γ-point phonons, permittivity and Born charges with their ground state (16 atoms, 72 k-points, 294-point k-mesh for the density and further k-points of its own for the field's response): 4.0 min on 16 vCPUs (AMD EPYC).", "Our DFT code, r²SCAN DFPT Γ-point phonons with their ground state (16 atoms, 250 k-points): 3.8 min on 16 vCPUs (AMD EPYC).", "pydefect, finite-size charge corrections, 13 runs: 2 to 3 s each on 4 vCPUs (AMD EPYC), summing to 30 s.", "Its runs, timed or not, include those on the perfect crystal, and any on an element, but not those behind its hull of competing phases."]}}